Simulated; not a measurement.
{"step": "CH2C(CH)CH2* → CH2CCH* + CH2*", "face": "Ni₂Al₃(10-11)", "about": "Part of a network of reactions for the thermal atomic layer deposition of Ni2Al3 on itself. The slab was cut from the crystal at rev-vdW-DF2's lattice (a = 4.023, c = 4.895 Å), and is 8.5 Å thick, with its lowest 56% of atoms held and Al outermost. In rev-vdW-DF2 it had the lowest surface energy of 27 endings of 9 low-index faces that aren't polar, each in its smallest cell, at chemical potentials midway between those of the film's equilibria with its two neighbouring solids. In rev-vdW-DF2's tests of this slab with Cl, CO and an adatom, a finer k-mesh than the energies' moved an energy of adsorption by up to 0.01 eV (0.9%), a wider cell (where the site was the same) by 0.01 eV (0.9%), and more held layers by 0.04 eV (2.9%), where the percentages are of those energies' mean size.", "method": "Plane-wave PAW DFT in our DFT code. rev-vdW-DF2 made the structures and vibrations, from starts that learned potentials proposed, and r²SCAN+rVV10, optB88-vdW and RPBE are single points on those structures. optB88-vdW is close kin to rev-vdW-DF2, so their agreement shows little, and RPBE has no dispersion, so it binds large fragments too weakly. A star marks what is adsorbed. Each fragment is alone in its cell on a clean face, where a film that grows is crowded and rough. Energies are electronic, with no zero-point energy unless they say so. The slab is Al60Ni30, with its lowest 50 atoms held, in a cell of 1.21 nm² by 25 Å, with a dipole correction. Its k-mesh is 2×2 shifted for structures and 3×3 for energies, which are extrapolated from a Gaussian smearing of 0.2 eV. Each energy had a search for lower electronic states. rev-vdW-DF2's also tested for a magnet, and the other methods have spin only where it found one. Wavenumbers are with the slab held still, so by the reduced mass the stretch of a bond to one of its atoms is too low, by up to about half where that atom is much the lighter. Reactants and products are each at their lowest found, and apart, from runs that aren't among those timed here. Atoms count as bonded within 1.22 times the sum of their covalent radii plus 0.1 Å, and hollows of different stacking aren't told apart.", "search": "The learned potential PET-MAD began 18 scans and 40 guesses with the bonds half made, and refined the lowest, which it also tried at 24 other places. Another learned potential climbed from 32 copies of the lowest tops. DFT tried 2 of the lowest paths, and a lower one may exist. Moves between sites and conformers are taken to be faster than the step. One calculator jumped between all these structures, which is the likely cause of any warning on its trajectory's energy.", "known_errors": ["Against 15 barriers of small molecules on Ru, Rh, Ir and NiAl, derived from measurements (three are those of functionals that match molecular beams, one of them RPBE), the mean absolute error was 0.41 eV (46% of the mean size) in rev-vdW-DF2, 0.50 (55%) in r²SCAN+rVV10, 0.35 (39%) in optB88-vdW and 0.16 (18%) in RPBE. On average rev-vdW-DF2 put the 7 from the gas 0.56 eV (77%) too low, the 5 splittings on the surface 0.29 eV (31%) too low and the 3 recombinations 0.28 eV (22%) too high. In rev-vdW-DF2, 29 differences between them of over 0.2 eV (0.87 on average) were 58% off, and 86% had the right sign. So rev-vdW-DF2 missed our pass mark (0.2 eV and 25%, with differences under 50% off and 85% right in sign). RPBE met it. Trends between faces are barely tested. No measured case had a halogen, a precursor or a large ligand, or was on Mo or a silicide.", "A random 162 steps were searched again on PET-MAD alone, about three times as hard and from another seed. In rev-vdW-DF2 its top was over 0.1 eV lower (about 14% of a typical barrier) in 24, and that much higher in 11. Only 10 of the lower ones were converged saddles that lead to the products, and those were at most 0.5 eV lower.", "As a test of the program alone, VASP made r²SCAN+rVV10 single points on the same structures for 1099 steps of smaller fragments without spin. Its barriers differed from our DFT code's by a mean 0.004 eV (0.6% of their mean size), and by at most 0.03."], "outcome": "The top is a saddle that was converged on DFT's forces, with a negative curvature along its mode. DFT relaxations from its two sides gave the structures before and after it. Those could stop at 0.05 eV/Å, so either may be a shelf and no true minimum.", "top_above_the_reactants_eV": {"rev-vdW-DF2": 1.67, "r²SCAN+rVV10": 1.72, "optB88-vdW": 1.65, "RPBE": 1.72, "range": "0.07 eV, 4% of their mean size (0.07 eV without RPBE)"}, "reaction_energy_eV": {"rev-vdW-DF2": -0.02, "r²SCAN+rVV10": -0.09, "optB88-vdW": -0.1, "RPBE": -0.1, "range": "0.08 eV, of values near zero (0.08 eV without RPBE)", "signs": "too near zero to tell"}, "rates": {"about": "By transition-state theory, at kT/h over the highest in free energy of the top and the two sides, with no tunnelling, diffusion or count of equivalent paths. Where two fragments meet, a constant is per site, and is to be multiplied by both coverages. The adsorbate's atoms vibrate harmonically on a rigid slab, with imaginary modes and those under 50 cm⁻¹ raised to that, which understates the entropy of what is loosely bound.", "°C": [200, 300, 400], "forward": {"rev-vdW-DF2_zero_point_change_to_the_top_eV": -0.11, "rev-vdW-DF2_prefactor_over_the_top_at_300_°C_per_s": "7.0e+12", "log10_rate_constant_per_s": {"rev-vdW-DF2": [-3.9, -0.9, 1.2], "r²SCAN+rVV10": [-4.4, -1.4, 0.8], "optB88-vdW": [-3.6, -0.7, 1.4], "RPBE": [-4.5, -1.4, 0.8], "range": [0.9, 0.7, 0.6], "range_without_RPBE": [0.8, 0.7, 0.6]}}, "backward": {"rev-vdW-DF2_zero_point_change_to_the_top_eV": -0.01, "rev-vdW-DF2_prefactor_over_the_top_at_300_°C_per_s": "4.2e+12", "log10_rate_constant_per_s": {"rev-vdW-DF2": [-5.3, -2.1, 0.1], "r²SCAN+rVV10": [-6.6, -3.3, -0.9], "optB88-vdW": [-5.9, -2.6, -0.4], "RPBE": [-6.8, -3.4, -1.0], "range": [1.5, 1.3, 1.1], "range_without_RPBE": [1.3, 1.2, 1.0]}}}, "in_rev-vdW-DF2": {"apart": {"CH2C(CH)CH2*": "C to 2 Al; C to 1 Al (×2)", "CH2*": "C to 2 Al", "CH2CCH*": "C to 2 Al (×2); C to 1 Al"}, "along_the_path": {"before": {"eV_against_the_top_on_the_structures_mesh": -1.55, "parting_C3–C4_Å": 1.42, "bonded": "C to 2 Al; C to 1 Al (×2)"}, "top": {"eV_against_the_top_on_the_structures_mesh": 0.0, "parting_C3–C4_Å": 1.94, "bonded": "C to 2 Al (×3); C to 1 Al"}, "after": {"eV_against_the_top_on_the_structures_mesh": -1.06, "parting_C3–C4_Å": 3.13, "bonded": "C to 2 Al (×3); C to 1 Al"}}, "at_the_top": {"bonds_to_the_slab_Å": {"C1–Al(s)": [1.96, 2.08], "C3–Al(s)": [1.99, 2.33], "C4–Al(s)": [2.13, 2.21], "C7–Al(s)": [2.04]}, "own_bonds_Å": {"C1–H2": 1.11, "C1–C3": 1.49, "C4–H5": 1.1, "C4–H6": 1.1, "C3–C7": 1.49, "C7–H8": 1.1, "C7–H9": 1.1}, "bader_charge_e": -3.44, "bader_charges_e": {"C1": -1.27, "H2": -0.0, "C3": -0.7, "C4": -0.94, "H5": 0.02, "H6": 0.01, "C7": -0.56, "H8": -0.01, "H9": 0.01}, "work_function_eV": {"clean": 3.87, "with_it": 3.94}, "largest_move_of_a_slab_atom_Å": 0.52, "wavenumbers_cm-1": "367i 189 199 275 328 408 427 439 525 580 594 651 715 825 869 893 923 1030 1123 1147 1311 1380 2878 2945 2950 3017 3037", "structure_Å": "C1 0.00 0.00 1.44; H2 0.25 -0.44 2.42; C3 -0.54 1.39 1.46; C4 -2.46 1.46 1.73; H5 -2.51 0.49 2.24; H6 -2.61 2.29 2.43; C7 0.25 2.42 2.19; H8 -0.29 3.34 2.45; H9 0.83 2.04 3.04; Al(s) 1.61 -0.18 0.13; Al(s) -0.99 -0.98 0.06; Al(s) -1.57 1.84 -0.17; Al(s) 1.05 2.65 0.33; Al(s) -4.07 1.24 0.24"}}, "run_times": ["a search for a fragment's poses with the learned potential PET-MAD (99 atoms): 657 s on 16 vCPUs (Intel Xeon).", "a search for a step's saddles with the learned potential PET-MAD (99 atoms): 920 s on 16 vCPUs (AMD EPYC).", "rev-vdW-DF2 search for a saddle and its ends in our DFT code, with the learned potential PET-MAD choosing the steps (99 atoms): 617 s on 16 vCPUs (AMD EPYC).", "rev-vdW-DF2 relaxation of a slab in our DFT code (90 atoms): 31 s on 16 vCPUs (AMD EPYC).", "rev-vdW-DF2 single point on a slab in our DFT code, with a search for lower electronic states, 3 runs (90 to 99 atoms): 43 to 650 s each on 16 vCPUs (Intel Xeon).", "r²SCAN+rVV10 single point on a slab in our DFT code, with a search for lower electronic states, 2 runs (90 to 99 atoms): 135 to 208 s each on 16 vCPUs (AMD EPYC, Intel Xeon).", "optB88-vdW single point on a slab in our DFT code, with a search for lower electronic states, 2 runs (90 to 99 atoms): 32 to 118 s each on 16 vCPUs (AMD EPYC, Intel Xeon).", "RPBE single point on a slab in our DFT code, with a search for lower electronic states, 2 runs (90 to 99 atoms): 42 to 75 s each on 16 vCPUs (AMD EPYC, Intel Xeon).", "searches for saddles and their ends with a learned potential, and not DFT (99 atoms): 23 s on one shared H100.", "rev-vdW-DF2 force constants of an adsorbate by finite differences in our DFT code, 2 runs (99 atoms): 497 to 505 s each on 16 vCPUs (Intel Xeon)."]}